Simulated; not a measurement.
{"formula": "Cu5Zn", "space_group": "Amm2", "property": "optical response and colour of a metal", "method": {"name": "r²SCAN", "program": "dft", "known_error": "In our tests on 21 metals, its reflectance near 633 nm missed the measured one by 4 percentage points in the median, but by 19 to 28 in copper, TiN and AuAl₂, and in an earlier test by 38 in VN."}, "notes": ["The spectrum is that of independent particles, without local fields or spin–orbit coupling. The free electrons' damping isn't calculated, but taken as 0.1 eV. The transitions between bands are smeared by 0.1 eV, and their lifetimes, which would smooth peaks and dips, are left out.", "A reflectance is a flat surface's at normal incidence, and the colour is that of its mirror reflection in daylight. They and ε are means over polarisations. The film is free-standing and has that mean ε, and the sunlight is AM1.5G. The sphere is far smaller than the wavelength, and a value for a range is a mean over photon energy.", "r²SCAN puts the filled d bands of Cu too high, so any transitions from them begin too low, in a true metal by some tenths of an eV.", "The lowest plasmon is taken as the first energy at which ε₁ rises through zero with an ε₂ under 2, or under 5 if that zero is sharp. The strongest peak of energy loss can lie far higher. Over 8 eV ε₁ often grazes zero, so the plasmon can be many eV wide, and another zero could have counted. Its energy hasn't been tested against measurement."], "structure": {"cell": {"a": 4.166, "b": 2.566, "c": 13.19}, "sites": [["Cu", "2a", 0, 0, 0], ["Cu", "2a", 0, 0, 0.3304], ["Cu", "2a", 0, 0, 0.6653], ["Cu", "2b", 0.5, 0, 0.1126], ["Cu", "2b", 0.5, 0, 0.7763], ["Zn", "2b", 0.5, 0, 0.4442]], "relaxed_in": "r²SCAN", "starting_structure": "a calculated one from the Alexandria database"}, "values": {"unscreened_plasma_energy_of_free_electrons_eV": 8.16, "least_unscreened_plasma_energy_over_polarisations_eV": 7.81, "polarisation_of_plasmon_and_onset": "along a", "lowest_plasmon_eV": 10.98, "interband_onset_eV": null, "reflectance_percent": {"450 nm": 65, "550 nm": 74, "633 nm": 79, "650 nm": 80}, "permittivity_at_633_nm": {"ε1": -17, "ε2": 12}, "interband_ε2": {"0.5 eV": 53, "0.75 eV": 20, "1 eV": 12, "1.25 eV": 15, "1.5 eV": 17, "2 eV": 10, "3 eV": 6.5, "5 eV": 6.7}, "plasmonic_quality_−ε1/ε2_at_633_nm": 1.5, "colour_CIELAB": {"L*": 89, "a*": 0, "b*": 8, "C*": 8}, "sunlight_absorbed_by_an_opaque_piece_percent": 20, "daylight_through_a_10_nm_film_percent": 32, "width_of_hyperbolic_range_eV": 0.0, "absorption_of_a_small_sphere_in_water_um2_per_um3": {"400 to 700 nm": 22, "700 to 1350 nm": 2.3}, "mean_interband_ε2_from_800_to_2500_nm": 20}, "ground_state": {"method": "r²SCAN", "program": "dft", "energy_above_hull_meV_per_atom": 13, "magnetic_order": "none"}, "notes_on_the_results": {"notes": ["The free electrons' plasma energy is 8.16 eV (8.7 along a, 7.9 along b and 7.8 along c). The plasmon is given for light polarised along a, where the crystal conducts best. With the transitions between bands, the lowest plasmon lies at 10.98 eV, where that polarisation's ε₁ rises through zero and ε₂, with the free electrons' part, is 1.9.", "Up to 8 eV, the mean ε₂ of the transitions between bands has local peaks of 18 at 1.4 eV and 6.7 at 4.9 eV. For light polarised along a, the ε₂ of the transitions between bands is already over 1 at 0.3 eV, the lowest energy that is looked at, so no onset is given. A clear window, in which it stays under 1 just above the plasmon, is looked for only where the plasmon lies under 5 eV.", "At 633 nm, depending on the polarisation, it reflects 80% along a, 79% along b and 77% along c, a contrast of 3 points.", "Between 0.5 and 5 eV, a small sphere of it in water absorbs with its most prominent peak at 4.04 eV, where its cross-section for each volume is 77 μm² per μm³ and ε is −2.6 + 4.5i for the polarisation that absorbs most. The sphere's plasmon needs ε₁ near −3.5 and a small ε₂.", "The remaining notes are on the crystal's structure and ground state.", "Another structure of this formula, one from Alexandria in space group C2/m, lies 12 meV per atom below the crystal."]}, "run_times": {"this_property": ["r²SCAN single point with independent-particle optics (6 atoms, 972 k-points, 80 bands, k·p interpolation between the k-points): 1.7 min on 4 vCPUs (Intel Xeon)."]}}